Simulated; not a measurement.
{"formula": "ZrRu3B", "space_group": "Pm-3m", "property": "Mössbauer parameters", "of": {"nucleus": "99Ru"}, "method": {"name": "r²SCAN", "program": "dft", "known_error": "In our tests its isomer shifts missed 11 measured ones by 0.06 mm/s on average, of a range of 1.9."}, "notes": ["The parameters are for atoms at rest. Velocities are for the γ ray of 89.4 keV. The coupling is eQVzz, for the excited level's tabulated quadrupole moment Q of +231 mb (Stone, IAEA, INDC(NDS)-0833, 2021).", "The isomer shift is against Ru metal, from the density at the nucleus by a straight line that is fitted to the measured shifts of 11 sites. Four of those are complex ions, which we calculated in salts of our own choice. We haven't compared this nucleus's calculated couplings with measured ones."], "values": {"sites": {"Ru": {"isomer_shift_mm_per_s": -0.17, "quadrupole_coupling_mm_per_s": -0.73, "Vzz_1e21_V_per_m2": -9.37, "asymmetry": 0, "Vzz_axis": "along ⟨100⟩ (towards a neighbouring B)"}}}, "structure": {"cell": {"a": 4.103}, "sites": [["Zr", "1a", 0, 0, 0], ["Ru", "3c", 0, 0.5, 0.5], ["B", "1b", 0.5, 0.5, 0.5]], "relaxed_in": "r²SCAN", "starting_structure": "a calculated one, made by putting other elements into a structure from the Materials Project or the Crystallography Open Database and relaxing it with the learned potential PET-OMat"}, "ground_state": {"method": "r²SCAN", "program": "dft", "energy_above_hull_meV_per_atom": 8, "magnetic_order": "none"}, "notes_on_the_results": {"notes": ["By Löwdin's projections, Ru's d orbitals hold 7.28 electrons, and dxy + dx²−y² − (dxz + dyz)/2 − dz² is +0.22, with z along the axis of Vzz. These counts move charge from anions to cations, so they compare only between sites with like neighbours, and to about 0.03 electron. A positive imbalance makes Vzz more positive, but uneven p orbitals, which aren't counted, often outweigh it."]}, "run_times": {"this_property": ["r²SCAN single point with electric field gradients, 2 runs (5 atoms): 9 s (2,916 k-points) and 11 s (5,488 k-points) on 4 vCPUs (AMD EPYC).", "r²SCAN single point (5 atoms, 1,372 k-points): 6 s on 4 vCPUs (AMD EPYC).", "Together these used 1.7 vCPU-minutes."]}}